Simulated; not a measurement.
{"formula": "La3Ru8P8", "space_group": "P4/mmm", "property": "orbital make-up of the electronic states", "method": {"name": "r²SCAN, with Löwdin's projections of the states", "program": "our DFT code", "known_error": "In our tests on 61 crystals, our DFT code and VASP agreed within 0.05 eV on a centre and 1 point on a share nine times in ten, but another choice of orbitals often changes a share by 10 to 60% of itself, and typically moves a centre by 0.1 eV, or by 0.3 for an early metal's d and 0.7 for a metal's p."}, "notes": ["Our DFT code projects the states on free atoms' orbitals, made orthogonal by Löwdin's method, and our own script averages over energy, so counts and shares are approximate.", "A shell's centre is the mean energy of the middle 80% of its filled states, over all its element's atoms, and its marks are the means around their 10% and 90% points. Its count includes its share of the bonds, so a formally empty shell has one too.", "Energies are from the Fermi level, and states are counted down to −12 eV, or −17 for La 5d and P 3p. A shell may have gaps between its marks, so its centre is a mean and needn't be a level. Weight in a distant band can pull a mark far out, and the centre too.", "Densities of states are of both spins, and are converged to about 5%, except beside narrow peaks and in dips. Those at the Fermi level are averaged over about 0.1 eV, so beside a steep edge they take in its tail.", "The rest of the states lies in shells that aren't named, such as most elements' outer s, or in no orbital, as between the atoms. Most metals' empty p shells aren't projected on, so their neighbours' counts and shares take in part of that weight.", "The d shell of La is wide enough to take in part of the neighbours' states, so its weight in the filled states and at the Fermi level can be too high.", "The f shell of La is empty in the free atom, so its count is mixed in from other states, and its weight in the filled states and at the Fermi level depends much on the projection."], "values": {"filled_shells": {"La 5d": {"electrons_per_atom": 2.0, "centre_eV": -3.26, "lower_mark_eV": null, "upper_mark_eV": -0.6}, "La 4f": {"electrons_per_atom": 0.2, "centre_eV": -1.96, "lower_mark_eV": -5.5, "upper_mark_eV": -0.3}, "Ru 4d": {"electrons_per_atom": 7.4, "centre_eV": -3.15, "lower_mark_eV": -6.1, "upper_mark_eV": -1.0}, "P 3p": {"electrons_per_atom": 3.4, "centre_eV": -4.69, "lower_mark_eV": -6.3, "upper_mark_eV": -1.9}}, "states_at_the_fermi_level_per_eV_per_atom": 0.38, "mean_states_per_eV_per_atom_in_ranges_from_the_fermi_level": {"−1.5 to 0 eV": 0.6, "−0.3 to 0 eV": 0.4, "0 to 0.3 eV": 0.44, "0 to 1.5 eV": 0.6}, "shares_at_the_fermi_level_percent": {"Ru 4d": 42, "P 3p": 22, "La 5d": 20, "La 4f": 4, "the rest": 12}, "states_at_the_fermi_level_per_eV_per_atom_of_its_element": {"La 5d": 0.49, "La 4f": 0.095, "Ru 4d": 0.39, "P 3p": 0.2}}, "structure": {"cell": {"a": 5.679, "c": 10.854}, "sites": [["La", "1a", 0, 0, 0], ["La", "2e", 0, 0.5, 0.5], ["Ru", "8r", 0.251, 0.251, 0.2475], ["P", "2g", 0, 0, 0.3502], ["P", "2h", 0.5, 0.5, 0.3523], ["P", "4i", 0, 0.5, 0.1415]], "relaxed_in": "r²SCAN", "starting_structure": "a calculated one from the Open Quantum Materials Database"}, "ground_state": {"method": "r²SCAN", "program": "our DFT code", "energy_above_hull_meV_per_atom": 34, "magnetic_order": "none"}, "notes_on_the_results": {"notes": ["Part of La 5d lies far down, among the s bands, which pull its lower mark down to −9.0 eV, so that isn't given as a value.", "Within 1.5 eV of the Fermi level the density of states, per eV and atom and averaged over about 0.1 eV, is highest (1.30) at the upper end of that range. Within 1.5 eV of the Fermi level it is lowest (0.33) at −0.40 eV."]}, "run_times": {"this_property": ["Our DFT code, r²SCAN single point with density of states (19 atoms, 144 k-points, 864-point k-mesh for the density of states): 33 s on 16 vCPUs (AMD EPYC)."]}}